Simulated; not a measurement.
{"fragment": "AlCl3", "formula": "AlCl3", "covered_by": "Al*, 24 in the cell, or 17.1 a nm²", "face": "Al₃Ti(110)", "about": "Part of a network of reactions for the thermal atomic layer deposition of Al3Ti on itself. The slab was cut from the crystal at rev-vdW-DF2's lattice (a = 3.833, c = 8.610 Å), and is 8.1 Å thick, with its lowest 57% of atoms held and Al outermost. In rev-vdW-DF2 it had the lowest surface energy of 23 endings of 9 low-index faces that aren't polar, each in its smallest cell, at chemical potentials midway between those of the film's equilibria with its two neighbouring solids. In rev-vdW-DF2's tests of this slab with Cl, CO and an adatom, a finer k-mesh than the energies' moved an energy of adsorption by up to 0.03 eV (1.9%), a wider cell (where the site was the same) by 0.007 eV (0.5%), and more held layers by 0.07 eV (4.5%), where the percentages are of those energies' mean size.", "method": "Plane-wave PAW DFT in our DFT code. rev-vdW-DF2 made the structures and vibrations, from starts that learned potentials proposed, and r²SCAN+rVV10, optB88-vdW and RPBE are single points on those structures. optB88-vdW is close kin to rev-vdW-DF2, so their agreement shows little. RPBE has no dispersion, so it binds large fragments too weakly, to the slab and to each other. A star marks what is adsorbed. Energies are electronic, with no zero-point energy unless they say so. PET-MAD ran with D3 dispersion. The slab is Al66Ti18, with its lowest 48 atoms held, in a cell of 1.40 nm² by 27.5 Å, with a dipole correction. Its k-mesh is 2×2 shifted for structures and 3×3 shifted for energies, which are extrapolated from a Gaussian smearing of 0.2 eV. Each energy had a search for lower electronic states. rev-vdW-DF2's also tested for a magnet, and the other methods have spin only where it found one. In a bond or a structure the slab's atoms are marked (s) and the layer's (l), and z is from the slab's highest atom under the layer alone. Atoms count as bonded within 1.22 times the sum of their covalent radii plus 0.1 Å, and hollows of different stacking aren't told apart. Wavenumbers are with the slab held still, so by the reduced mass the stretch of a bond to one of its atoms is too low, by up to about half where that atom is much the lighter. The layer is held still too, so the stretch of a heavy atom's bond to one of its light atoms can be several times too low. The layer serves as the surface. Its atoms stay near their places in the lowest arrangement found in which all touch the slab, and none of the slab's moves by over about 1.8 Å. Each energy is taken against that layer alone. Whatever the equation names is added to the whole layer. Whether such a layer would form, or last at a process's temperature, isn't tested here.", "the_layer_alone_in_rev-vdW-DF2": {"copies_by_their_bonds": {"Al to 1 Al": 12, "Al to 5 Al": 6, "Al to 4 Al and 1 Ti": 6}, "contacts_of_bonding_length_between_copies": {"Al–Al": 72}}, "known_errors": ["Against 9 binding energies of H, O and small molecules on Ru, Rh and Ir, derived from measurements, the mean absolute error was 0.33 eV (29% of the mean size) in rev-vdW-DF2, 0.49 (43%) in r²SCAN+rVV10, 0.33 (29%) in optB88-vdW and 0.29 (25%) in RPBE. In rev-vdW-DF2, all of them were too strong. RPBE's error is mostly that of NH₃ and two alkanes, which it binds too weakly or not at all. In rev-vdW-DF2, 7 differences between them of over 0.2 eV (0.61 on average) were 25% off, and 100% had the right sign. So rev-vdW-DF2 missed our pass mark (0.2 eV and 25%, with differences under 50% off and 85% right in sign). Trends between faces are barely tested. No measured case had a halogen, a precursor or a large ligand, or was on Mo or a compound.", "In all 26 whole reactions that were checked against tabulated enthalpies (of metal halides, carbonyls and RuO₄), all four methods put the way from the gaseous precursor to the film too far uphill, by a mean 1.6 to 1.9 eV a molecule (47% to 57% of the mean size). Their spread doesn't show this error, and how it's shared among the steps is unknown.", "That check is of clean faces. Among spectators only two values were checked, water's binding among O on Ru and CO's barrier to burning among O on Rh (with 0.44 of a layer, against the measured 0.5), and the mean absolute error was 0.18 eV (20% of the mean size) in rev-vdW-DF2, 0.33 (37%) in r²SCAN+rVV10, 0.18 (21%) in optB88-vdW and 0.27 (30%) in RPBE. These are too few for a pass.", "A lower arrangement may exist. A fragment that is no step's reactant has seldom had such a start.", "Of 161 random states and tops on covered faces, a search twice as long from another seed found one lower by over 0.1 eV for 29 (18%), by 1.12 eV at most, and only a higher one for 25. It found one for 1 of the 2 that had none.", "In 14 random cases with no spin in the narrower cells, VASP's r²SCAN+rVV10 gave the saddles' heights over their two ends within 0.008 eV of this program's on average (1.0% of their mean size), and 0.04 eV at worst."], "search": "The learned potential PET-MAD relaxed 112 starts, and then 64 changes to the lowest. The starts brought the free molecule down onto the layer, and as that could bond its centre to the surface, 48 more were docked. Another learned potential relaxed the lowest again, with more starts. DFT relaxed 5 of the proposed structures.", "reaction": "AlCl3(g) → AlCl3*", "its_energy_eV": {"covered": {"rev-vdW-DF2": -1.25, "r²SCAN+rVV10": -1.17, "optB88-vdW": -1.35, "RPBE": -0.49, "range": "0.86 eV, 81% of their mean size (0.18 eV without RPBE)", "signs": "agree"}, "clean": {"rev-vdW-DF2": -2.06, "r²SCAN+rVV10": -2.14, "optB88-vdW": -2.05, "RPBE": -1.22}}, "rise_from_the_clean_face_eV": {"rev-vdW-DF2": 0.82, "r²SCAN+rVV10": 0.97, "optB88-vdW": 0.7, "RPBE": 0.72, "range": "0.27 eV, 34% of their mean size (0.27 eV without RPBE)", "signs": "agree"}, "in_rev-vdW-DF2": {"bonded": "Al to 1 Al; Cl to 1 Al (×2)", "bonded_on_the_clean_face": "Al to 4 Al and 1 Ti; Cl to 1 Al (×2)", "bonds_to_the_slab_Å": {"Al1–Al(l)": [2.56], "Cl2–Al(l)": [2.5], "Cl4–Al(l)": [2.46]}, "own_bonds_Å": {"Al1–Cl2": 2.27, "Al1–Cl3": 2.12, "Al1–Cl4": 2.27}, "bader_charge_e": "not given, as its basins were doubtful", "work_function_eV": {"the_layer_alone": 4.32, "with_it": 4.88}, "wavenumbers_cm-1": "34 42 54 64 104 118 143 153 215 333 355 502", "structure_Å": "Al1 0.00 0.00 5.13; Cl2 -0.63 2.16 5.38; Cl3 -0.72 -1.06 6.82; Cl4 2.27 0.07 5.24; Al(l) -0.50 -0.83 2.76; Al(l) -0.48 3.17 3.09; Al(l) 2.33 -0.70 2.91"}, "doubts": ["Some of these results are doubtful; see the notes after them."], "notes_on_the_results": {"doubts": ["AlCl3* moves distant atoms of the slab or the layer by up to 0.48 Å, so its energy may include a change of the face itself."]}, "run_times": ["a search for a fragment's layers with the learned potential PET-MAD (114 atoms): 1,811 s on 16 vCPUs (AMD EPYC).", "anneals by molecular dynamics, and relaxations with a learned potential, and not DFT (108 atoms): 63 s on one shared H100.", "relaxations with a learned potential, and not DFT, 2 runs (108 to 112 atoms): 2 to 9 s each on one shared H100.", "rev-vdW-DF2 relaxation of a slab in our DFT code, 9 runs (108 to 112 atoms): 51 to 403 s each on 16 vCPUs (AMD EPYC, Intel Xeon).", "rev-vdW-DF2 single point on a slab in our DFT code, with a search for lower electronic states, 5 runs (108 to 112 atoms): 50 to 463 s each on 16 vCPUs (AMD EPYC, Intel Xeon).", "a search for a fragment's poses with the learned potential PET-MAD (112 atoms): 929 s on 16 vCPUs (Intel Xeon).", "r²SCAN+rVV10 single point on a slab in our DFT code, with a search for lower electronic states, 2 runs (108 to 112 atoms): 112 to 118 s each on 16 vCPUs (AMD EPYC).", "optB88-vdW single point on a slab in our DFT code, with a search for lower electronic states, 2 runs (108 to 112 atoms): 66 to 67 s each on 16 vCPUs (Intel Xeon).", "RPBE single point on a slab in our DFT code, with a search for lower electronic states, 2 runs (108 to 112 atoms): 28 to 40 s each on 16 vCPUs (AMD EPYC).", "rev-vdW-DF2 force constants of an adsorbate by finite differences in our DFT code (112 atoms): 267 s on 16 vCPUs (AMD EPYC)."]}